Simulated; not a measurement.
{"formula": "Pd4PtAg", "space_group": "Fddd", "property": "relaxed structure and formation energy", "method": {"name": "r²SCAN", "program": "dft", "known_error": "On alloys and other crystals with few anions or none in our tests, it missed measured formation enthalpies by 0.05 eV per atom and volumes by 1.5% on average. Its competing phases and elements may have used any of our builds. Put on one zero, their energies agreed within 0.13 meV per atom in nine of ten, but about one magnetic run in fifty ended in another state."}, "notes": ["A learned potential took the relaxation's first steps, and DFT finished it. No distortion of lower symmetry was looked for, except any that an order of spins or orbitals brings, so the crystal may be unstable against one.", "The values with spin–orbit coupling rest on a further run, with no atom moved and the spins started along c. All the others leave it out.", "The hull is built from a list of measured and predicted phases of these elements, in the same method. Most of those were relaxed by a learned potential and then loosely by DFT, which in a few left the potential's cell as it was.", "In our tests the cohesive energies of 22 transition metals missed by 0.4 eV per atom on average, and a compound carries its elements' errors in proportion.", "The states at the Fermi level are averaged over about 0.1 eV.", "A label such as Pd1 counts that element's sites, in the structure's order.", "The formation energy is relative to fcc Pd (ferromagnetic in r²SCAN, unlike the real metal; the moments lower that metal by about 10 meV per Pd atom), fcc Pt and fcc Ag.", "Our list of phases has no other structure of this formula, so none was compared.", "The magnetic orders were compared without spin–orbit coupling, which is strong on Pt, and can change which is lowest."], "caution": "Some of these results are doubtful; see the notes after them.", "values": {"formation_energy_eV_per_atom": -0.026, "energy_above_hull_meV_per_atom": 20, "cohesive_energy_eV_per_atom": 4.18, "band_gap_eV": 0.0, "states_at_fermi_level_per_eV_per_atom": 0.98, "unenhanced_sommerfeld_coefficient_mJ_per_K2_per_mol_of_atoms": 2.32, "density_g_per_cm3": 13.15, "volume_Å3_per_atom": 15.33, "magnetic_order": "ferromagnetic", "kind_of_order_is_decided_in_this_method": true, "net_moment_μB_per_formula_unit": 1.54, "formation_energy_with_spin_orbit_eV_per_atom": -0.029, "band_gap_with_spin_orbit_eV": 0.0, "states_at_fermi_level_with_spin_orbit_per_eV_per_atom": 1.21, "dimensions_of_bonding": 3, "is_polar": false, "nearest_neighbours_Å": {"Pd–Pt": 2.74, "Pd–Ag": 2.77}, "neighbours": {"Pd1": "3 Pt (1 at 2.74 and 2 at 2.81 Å), 7 Pd at 2.74 to 2.81 Å and 2 Ag at 2.81 Å [cuboctahedron]", "Pd2": "2 Pt at 2.77 Å, 3 Ag (2 at 2.77 and 1 at 2.83 Å) and 7 Pd at 2.78 to 2.83 Å [cuboctahedron]", "Pt": "10 Pd (2 at 2.74, 4 at 2.77 and 4 at 2.81 Å) and 2 Ag at 2.80 Å [cuboctahedron]", "Ag": "10 Pd (4 at 2.77, 4 at 2.81 and 2 at 2.83 Å) and 2 Pt at 2.80 Å [cuboctahedron]"}, "lowest_mixture_of_other_formulas": [{"formula": "Pd6PtAg", "space_group": "Fm-3m", "share_of_atoms": 0.667, "formation_energy_eV_per_atom": -0.036, "structure_is_by_analogy": true}, {"formula": "Pd2PtAg", "space_group": "Cmmm", "share_of_atoms": 0.333, "formation_energy_eV_per_atom": -0.066, "structure_is_from": "OQMD"}], "energy_above_that_mixture_meV_per_atom": 20}, "structure": {"origin_choice": 2, "cell": {"a": 5.61, "b": 7.85, "c": 16.711}, "sites": [["Pd", "16g", 0.125, 0.125, 0.2892], ["Pd", "16g", 0.125, 0.125, 0.4559], ["Pt", "8a", 0.125, 0.125, 0.125], ["Ag", "8b", 0.125, 0.125, 0.625]], "relaxed_in": "r²SCAN", "before_relaxation": {"source": "a calculated one from the Alexandria database", "space_group": "Fddd", "origin_choice": 2, "cell": {"a": 5.702, "b": 7.892, "c": 16.831}, "sites": [["Pd", "16g", 0.125, 0.125, 0.2888], ["Pd", "16g", 0.125, 0.125, 0.4558], ["Pt", "8a", 0.125, 0.125, 0.125], ["Ag", "8b", 0.125, 0.125, 0.625]]}}, "notes_on_the_results": {"notes": ["DFT often gives a metal weak moments that the real one lacks, so this one's may not be real.", "Spin–orbit coupling's change in the states at the Fermi level is so large that it may come from a sharp peak in the density of states, and is then unreliable.", "Spin–orbit coupling takes its largest spin moment from 0.43 to 0.30 μB."]}, "run_times": {"relaxation_and_ground_state": ["The learned potential PET-MAD, first guess at the structure, which DFT may not use (12 atoms): 10 s on 4 vCPUs (AMD EPYC).", "r²SCAN single point, 2 runs (12 atoms): 22 s (48 k-points, spin-polarised) and 24 s (256 k-points, light settings) on 4 vCPUs (Intel Xeon).", "r²SCAN single point, 7 runs (12 atoms): from 6 s to 17 s (both of those: 256 k-points, spin-polarised, light settings) on 16 vCPUs, summing to 84 s.", "r²SCAN relaxation, 2 runs (12 atoms, 240 k-points): 14 s (6 steps) and 17 s (spin-polarised, 4 steps) on 16 vCPUs (Intel Xeon).", "r²SCAN single point, 13 runs (spin-polarised, light settings): from 47 s (24 atoms, 128 k-points) to 4.3 min (24 atoms, 144 k-points) on 16 vCPUs, summing to 29 min.", "r²SCAN single point with band energies (12 atoms, 495 k-points, bands at 206 k-points, spin-polarised): 53 s on 16 vCPUs (Intel Xeon).", "r²SCAN single point with density of states (12 atoms, 96 k-points, 768-point k-mesh for the density of states, spin-polarised): 14 s on 16 vCPUs (AMD EPYC).", "r²SCAN+SOC single point with density of states (12 atoms, 96 k-points, 768-point k-mesh for the density of states): 94 s on 16 vCPUs (Intel Xeon).", "Together these used 9.0 vCPU-hours."]}}